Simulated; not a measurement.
{"formula": "Pd5Au5Zn2", "space_group": "C2/m", "property": "optical response and colour of a metal", "method": {"name": "r²SCAN", "program": "dft", "known_error": "In our tests on 21 metals, its reflectance near 633 nm missed the measured one by 4 percentage points in the median, but by 19 to 28 in copper, TiN and AuAl₂, and in an earlier test by 38 in VN."}, "notes": ["The spectrum is that of independent particles, without local fields or spin–orbit coupling. The free electrons' damping isn't calculated, but taken as 0.1 eV. The transitions between bands are smeared by 0.1 eV, and their lifetimes, which would smooth peaks and dips, are left out.", "A reflectance is a flat surface's at normal incidence, and the colour is that of its mirror reflection in daylight. They and ε are means over polarisations. The film is free-standing and has that mean ε, and the sunlight is AM1.5G. The sphere is far smaller than the wavelength, and a value for a range is a mean over photon energy.", "r²SCAN puts the filled d bands of Au too high, so any transitions from them begin too low, in a true metal by some tenths of an eV.", "The lowest plasmon is taken as the first energy at which ε₁ rises through zero with an ε₂ under 2, or under 5 if that zero is sharp."], "structure": {"cell": {"a": 12.237, "b": 4.043, "c": 8.638, "beta": 118.09}, "sites": [["Pd", "2a", 0, 0, 0], ["Pd", "4i", 0.082, 0, 0.7436], ["Pd", "4i", 0.2513, 0, 0.2705], ["Au", "2d", 0, 0.5, 0.5], ["Au", "4i", 0.3331, 0, 0.0006], ["Au", "4i", 0.4088, 0, 0.7381], ["Zn", "4i", 0.1601, 0, 0.5022]], "relaxed_in": "r²SCAN", "starting_structure": "a calculated one from the Alexandria database"}, "values": {"unscreened_plasma_energy_of_free_electrons_eV": 5.84, "least_unscreened_plasma_energy_over_polarisations_eV": 5.65, "polarisation_of_plasmon_and_onset": "none, as they are those of the mean ε", "lowest_plasmon_eV": null, "interband_onset_eV": null, "reflectance_percent": {"450 nm": 52, "550 nm": 57, "633 nm": 61, "650 nm": 62}, "permittivity_at_633_nm": {"ε1": -7.5, "ε2": 15}, "interband_ε2": {"0.5 eV": 80, "0.75 eV": 30, "1 eV": 23, "1.25 eV": 22, "1.5 eV": 20, "2 eV": 14, "3 eV": 9.8, "5 eV": 5.5}, "plasmonic_quality_−ε1/ε2_at_633_nm": 0.5, "colour_CIELAB": {"L*": 80, "a*": 1, "b*": 5, "C*": 5}, "sunlight_absorbed_by_an_opaque_piece_percent": 34, "daylight_through_a_10_nm_film_percent": 30, "width_of_hyperbolic_range_eV": 0.0, "absorption_of_a_small_sphere_in_water_um2_per_um3": {"400 to 700 nm": 21, "700 to 1350 nm": 5.1}, "mean_interband_ε2_from_800_to_2500_nm": 30}, "ground_state": {"method": "r²SCAN", "program": "dft", "energy_above_hull_meV_per_atom": 38, "magnetic_order": "none"}, "notes_on_the_results": {"notes": ["The free electrons' plasma energy is 5.84 eV (6.1 along a, 5.7 perpendicular to the ab plane and 5.6 along b). The mean ε₁ first rises through zero at 5.97 eV, but with an ε₂ of 4.6 that is too damped to count as a plasmon. With such a loss a zero counts only if its width is under a fifth of its energy, and this one's width is more than that energy. The mean ε has no plasmon up to 24 eV.", "The mean ε₂ of the transitions between bands is already over 1 at 0.3 eV, the lowest energy that is looked at, so no onset is given.", "At 633 nm, depending on the polarisation, the reflectance runs from 57 to 64%, a contrast of 6 points by the unrounded values.", "The absorption of a small sphere of it in water has no strong, clear peak between 0.5 and 5 eV, but rises to 78 μm² per μm³ by 5 eV. The sphere's plasmon needs ε₁ near −3.5 and a small ε₂.", "From 6.58 eV to 7.97 eV, ε₁ is negative for one polarisation and positive for another, and that is the widest of several such stretches. But to count as hyperbolic it has to be larger in size than ε₂ in both, and no such range is 0.05 eV wide. Within that stretch it comes nearest at 6.96 eV, where ε is −0.12 + 4.1i at 48° from c and 0.31 + 4.1i at 20° from a."]}, "run_times": {"this_property": ["r²SCAN single point with independent-particle optics (12 atoms, 375 k-points, 188 bands, k·p interpolation between the k-points): 2.7 min on 16 vCPUs (Intel Xeon)."]}}